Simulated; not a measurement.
{"material": "ZrGa₂ on β-Ga₂O₃(100)", "family": "contacts to zinc oxide and gallium oxide", "design": {"semiconductor": "beta-Ga2O3", "face": "(100)", "contact": "ZrGa2"}, "name": "ZrGa₂ on β-Ga₂O₃(100)", "semiconductor": "beta-Ga2O3", "semiconductor_face": "(100)", "contact": "ZrGa2", "contact_structure": "relaxed from COD 1522709", "contact_space_group": "Cmmm", "spin": "none, so any magnetic order is left out", "terminating_element": null, "segregated_element": null, "method": "Periodic cells of alternating semiconductor and contact, each with two interfaces and its own orientation of the contact, which takes the strain. The learned potential PET-MAD chose each cell's endings and arrangement. The DFT code then relaxed all but the semiconductor's middle in r²SCAN (PAW, 480 eV). A barrier joins r²SCAN's Fermi level to the bulk's HSE06 band edges through the electrostatic potential in that middle. It and the interface energy are means of the cell's two interfaces. The interface energy is against the bulk semiconductor and the strained contact, whose strain energy is the learned potential's, at the chemical potentials given, which are in the middle of any range that is left free, and against the pure element for any added atoms. That with no reservoir has each cell at the potentials that favour it least, of those that the two crystals allow. A relaxation has settled once its forces are under 0.12 eV/Å and the next step promises under 0.03 eV, or once they are under 0.35 eV/Å and two steps have gained under 0.03 eV.", "check_against_measurements": {"summary": "This method failed its comparison with measurements on such contacts. Against published electron barriers of 28 contacts on ZnO and β-Ga₂O₃, it was 0.57 eV off (root mean square), and 0.28 eV too low on average. The difference between two contacts was 0.75 eV off, which is worse than the 0.25 eV of predicting none, as it makes barriers vary with the metal far more than measured ones do. Compounds and interface energies are unchecked. That comparison came before the search was made to favour stoichiometric faces, and a rerun of most of its cases was still worse than predicting none. The calculated gaps of ZnO and β-Ga₂O₃ are only 2.50 and 4.19 eV, against a measured 3.35 (as quoted in Allen's thesis, University of Canterbury, 2008) and 4.88 (as quoted by Mock et al., Physical Review B 96, 245205, 2017), so hole barriers are probably too low. So these values are this method's, and aren't known to be a real contact's.", "properties": {}}, "notes": ["every interface is clean and at 0 K; the search lets the outer 3 to 4 Å of each crystal mix, which for a reactive metal can take up most or all of the contact, as that may be only 11 Å thick", "the search is short and can miss the lowest arrangement, and the barriers have no image lowering or band bending", "the k-mesh is shifted to leave out the zone's centre, so states at a band's very edge aren't sampled; a negative barrier means that the Fermi level lies in the band, and its size is rough", "in choosing the cells, any more or less O than a stoichiometric face has was priced at whichever end of the semiconductor's range of chemical potentials favours it least"], "caution": "Some of these results are doubtful; see the notes after them.", "electron_barrier_eV": 0.09, "hole_barrier_eV": 4.1, "hse06_band_gap_eV": 4.19, "interface_energy_J_per_m2": -0.22, "interface_energy_with_no_reservoir_J_per_m2": 0.57, "values_are": "means over the cells", "cells_without_a_result": 0, "barrier_standard_error_eV": 0.3, "barrier_standard_error_is": "from the difference between a cell's two interfaces", "chemical_potentials_against_the_elements_eV": {"Ga": -0.46, "O": -3.17, "Zr": -0.93}, "cells": [{"contact_face": "(010)", "contact_strains_percent": [6.6, 0.7], "area_angstrom2": 35.3, "formula": "Ga51O51Zr12", "electron_barrier_eV": 0.15, "hole_barrier_eV": 4.04, "interface_energy_J_per_m2": -0.41, "rough_electron_barriers_at_the_semiconductors_upper_and_lower_faces_from_the_field_in_its_middle_eV": [-0.19, 0.48], "k_mesh": [6, 4, 1], "largest_force_eV_per_angstrom": 0.113, "relaxation_settled": true, "thickest_mixed_layer_angstrom": 2.6, "contact_atoms": 31, "contact_atoms_over_3.6_angstrom_from_the_semiconductors": 16, "structure_from_the_learned_potential": {"lattice_angstrom": [[0.0, 5.808, 0.0], [-6.077, 0.0, 0.0], [1.809, -0.105, 43.142]], "species": ["Zr", "Zr", "Ga", "Ga", "Ga", "Ga", "Ga", "Zr", "Zr", "O", "O", "O", "O", "Ga", "Ga", "O", "O", "O", "O", "Ga", "Ga", "Ga", "Ga", "O", "O", "O", "O", "O", "O", "O", "O", "Ga", "Ga", "Ga", "Ga", "O", "O", "O", "O", "Ga", "Ga", "Ga", "Ga", "O", "O", "O", "O", "O", "O", "O", "O", "Ga", "Ga", "Ga", "Ga", "O", "O", "O", "O", "Ga", "Ga", "Ga", "Ga", "O", "O", "O", "O", "O", "O", "O", "O", "Ga", "Ga", "Ga", "Ga", "O", "O", "O", "O", "Ga", "Ga", "Ga", "O", "O", "Ga", "O", "O", "O", "O", "O", "Zr", "Zr", "Ga", "Ga", "Ga", "Ga", "Zr", "Zr", "Ga", "Ga", "Ga", "Ga", "Zr", "Zr", "Ga", "Ga", "Ga", "Ga", "Zr", "Zr", "Ga", "Ga", "Ga", "Ga"], "cartesian_positions_angstrom": [[-3.366, 4.378, -16.121], [-0.318, 1.646, -16.103], [-0.46, 4.525, -15.768], [-3.251, 1.482, -15.752], [-4.924, 0.102, -14.258], [-1.827, 2.924, -13.963], [-4.734, 3.114, -13.874], [-0.016, 2.898, -11.251], [-3.06, 2.919, -11.22], [-1.526, 1.505, -11.027], [-4.561, 1.502, -11.006], [-1.518, 4.312, -10.992], [-4.565, 4.309, -10.95], [-1.52, 0.012, -9.943], [-4.561, 0.015, -9.913], [0.001, 2.887, -9.034], [-3.031, 2.886, -9.025], [-3.032, 0.051, -8.961], [-0.011, 0.057, -8.958], [-4.557, 2.9, -7.933], [-1.511, 2.899, -7.928], [-3.036, 5.722, -7.011], [-0.002, 5.723, -7.01], [-4.557, 4.509, -7.05], [-1.518, 4.505, -7.038], [-4.556, 1.336, -6.92], [-1.518, 1.335, -6.913], [-3.039, 0.146, -5.073], [0.002, 0.147, -5.072], [-3.038, 2.77, -4.931], [0.0, 2.77, -4.931], [-1.519, 1.561, -4.864], [-4.557, 1.561, -4.864], [-3.038, 4.38, -4.054], [0.0, 4.38, -4.054], [-1.519, 4.423, -3.02], [-4.557, 4.423, -3.02], [-1.519, 1.426, -2.931], [-4.557, 1.426, -2.931], [0.0, 1.469, -1.897], [-3.038, 1.469, -1.897], [-1.519, 4.288, -1.087], [-4.557, 4.288, -1.087], [0.0, 3.079, -1.02], [-3.038, 3.079, -1.02], [0.0, 5.69, -0.913], [-3.038, 5.69, -0.913], [-1.519, 4.504, 0.913], [-4.557, 4.504, 0.913], [-1.519, 1.308, 1.02], [-4.557, 1.308, 1.02], [0.0, 0.099, 1.087], [-3.038, 0.099, 1.087], [-1.519, 2.918, 1.897], [-4.557, 2.918, 1.897], [0.0, 2.961, 2.931], [-3.038, 2.961, 2.931], [0.0, 5.772, 3.02], [-3.038, 5.772, 3.02], [-4.557, 0.006, 4.054], [-1.519, 0.006, 4.054], [0.0, 2.826, 4.864], [-3.038, 2.826, 4.864], [-4.557, 1.616, 4.931], [-1.519, 1.616, 4.931], [-4.557, 4.235, 5.072], [-1.519, 4.236, 5.077], [-3.042, 3.045, 6.907], [-6.075, 3.049, 6.911], [-3.042, 5.646, 7.036], [-6.077, 5.65, 7.023], [-4.56, 4.444, 7.035], [-1.521, 4.447, 7.038], [-6.062, 1.461, 7.858], [-3.057, 1.463, 7.862], [-1.52, 1.486, 8.902], [-4.562, 1.482, 8.95], [-4.554, 4.328, 9.017], [-1.521, 4.33, 9.029], [-6.071, 4.245, 10.012], [-3.042, 4.475, 10.017], [-1.534, 1.484, 10.784], [-3.019, 0.271, 10.914], [-0.022, 2.654, 10.941], [-4.562, 1.461, 10.896], [-6.02, 5.807, 11.109], [-3.09, 2.908, 11.123], [-1.515, 1.457, 12.965], [-4.555, 1.456, 13.003], [-1.557, 4.36, 13.15], [-0.234, 5.786, 13.218], [-2.85, 2.876, 13.26], [-4.591, 4.354, 15.02], [-4.607, 1.445, 15.089], [-0.148, 2.934, 16.648], [-2.978, 5.773, 16.661], [-3.04, 2.895, 16.92], [-0.084, 5.804, 16.925], [-1.566, 4.355, 18.845], [-4.61, 1.456, 18.736], [-4.589, 4.363, 18.818], [-1.555, 1.454, 18.838], [-0.023, 5.828, 20.703], [-3.101, 2.87, 20.697], [-0.04, 2.918, 21.077], [-3.079, 5.784, 21.062], [-4.604, 4.331, 22.902], [-1.549, 1.477, 22.894], [-1.573, 4.388, 23.257], [-4.582, 1.415, 23.265], [-3.095, 2.926, 25.128], [-0.038, 5.811, 25.197], [-0.034, 2.908, 25.093], [-3.046, 5.838, 25.173]]}, "structure_relaxed_in_r2scan": {"lattice_angstrom": [[0.0, 5.808, 0.0], [-6.077, 0.0, 0.0], [1.585, -0.08, 42.703]], "species": ["Zr", "Zr", "Ga", "Ga", "Ga", "Ga", "Ga", "Zr", "Zr", "O", "O", "O", "O", "Ga", "Ga", "O", "O", "O", "O", "Ga", "Ga", "Ga", "Ga", "O", "O", "O", "O", "O", "O", "O", "O", "Ga", "Ga", "Ga", "Ga", "O", "O", "O", "O", "Ga", "Ga", "Ga", "Ga", "O", "O", "O", "O", "O", "O", "O", "O", "Ga", "Ga", "Ga", "Ga", "O", "O", "O", "O", "Ga", "Ga", "Ga", "Ga", "O", "O", "O", "O", "O", "O", "O", "O", "Ga", "Ga", "Ga", "Ga", "O", "O", "O", "O", "Ga", "Ga", "Ga", "O", "O", "Ga", "O", "O", "O", "O", "O", "Zr", "Zr", "Ga", "Ga", "Ga", "Ga", "Zr", "Zr", "Ga", "Ga", "Ga", "Ga", "Zr", "Zr", "Ga", "Ga", "Ga", "Ga", "Zr", "Zr", "Ga", "Ga", "Ga", "Ga"], "cartesian_positions_angstrom": [[-3.111, 4.411, -15.931], [-0.14, 1.537, -15.928], [-0.161, 4.424, -15.668], [-3.089, 1.495, -15.59], [-4.709, 0.04, -14.102], [-1.6, 2.98, -13.864], [-4.599, 3.022, -13.841], [-0.02, 2.903, -11.3], [-3.063, 2.933, -11.264], [-1.549, 1.51, -10.989], [-4.567, 1.508, -10.962], [-1.524, 4.319, -10.947], [-4.587, 4.317, -10.914], [-1.532, 0.023, -9.924], [-4.574, 0.023, -9.896], [-0.014, 2.888, -8.989], [-3.048, 2.896, -8.984], [-3.045, 0.051, -8.918], [-0.023, 0.055, -8.915], [-4.572, 2.908, -7.932], [-1.528, 2.907, -7.928], [-3.046, 5.718, -7.005], [-0.011, 5.719, -7.004], [-4.568, 4.504, -6.983], [-1.528, 4.5, -6.973], [-4.564, 1.338, -6.873], [-1.526, 1.338, -6.868], [-3.043, 0.156, -5.028], [-0.003, 0.157, -5.028], [-3.038, 2.77, -4.931], [0.0, 2.77, -4.931], [-1.519, 1.561, -4.864], [-4.557, 1.561, -4.864], [-3.038, 4.38, -4.054], [0.0, 4.38, -4.054], [-1.519, 4.423, -3.02], [-4.557, 4.423, -3.02], [-1.519, 1.426, -2.931], [-4.557, 1.426, -2.931], [0.0, 1.469, -1.897], [-3.038, 1.469, -1.897], [-1.519, 4.288, -1.087], [-4.557, 4.288, -1.087], [0.0, 3.079, -1.02], [-3.038, 3.079, -1.02], [0.0, 5.69, -0.913], [-3.038, 5.69, -0.913], [-1.519, 4.504, 0.913], [-4.557, 4.504, 0.913], [-1.519, 1.308, 1.02], [-4.557, 1.308, 1.02], [0.0, 0.099, 1.087], [-3.038, 0.099, 1.087], [-1.519, 2.918, 1.897], [-4.557, 2.918, 1.897], [0.0, 2.961, 2.931], [-3.038, 2.961, 2.931], [0.0, 5.772, 3.02], [-3.038, 5.772, 3.02], [-4.557, 0.006, 4.054], [-1.519, 0.006, 4.054], [0.0, 2.826, 4.864], [-3.038, 2.826, 4.864], [-4.557, 1.616, 4.931], [-1.519, 1.616, 4.931], [-4.556, 4.228, 5.042], [-1.518, 4.228, 5.043], [-3.037, 3.04, 6.879], [-6.075, 3.046, 6.88], [-3.036, 5.654, 6.979], [-6.075, 5.659, 6.98], [-4.555, 4.448, 7.041], [-1.517, 4.449, 7.045], [-6.061, 1.459, 7.872], [-3.051, 1.452, 7.874], [-1.517, 1.483, 8.892], [-4.557, 1.478, 8.924], [-4.549, 4.332, 8.98], [-1.516, 4.335, 8.996], [-6.064, 4.262, 10.006], [-3.038, 4.443, 10.016], [-1.524, 1.472, 10.819], [-3.023, 0.261, 10.846], [-0.006, 2.653, 10.871], [-4.556, 1.455, 10.931], [-6.01, 5.815, 11.073], [-3.093, 2.892, 11.087], [-1.508, 1.449, 12.83], [-4.544, 1.453, 12.963], [-1.55, 4.348, 13.05], [-0.24, 5.761, 13.24], [-2.829, 2.879, 13.283], [-4.576, 4.352, 14.935], [-4.615, 1.459, 15.049], [-0.24, 2.951, 16.468], [-2.854, 5.769, 16.418], [-3.071, 2.896, 16.863], [-0.045, 5.821, 16.841], [-1.558, 4.37, 18.747], [-4.603, 1.441, 18.698], [-4.606, 4.349, 18.736], [-1.541, 1.446, 18.706], [-0.022, 5.812, 20.596], [-3.077, 2.865, 20.576], [-0.008, 2.904, 20.918], [-3.095, 5.77, 20.883], [-4.594, 4.318, 22.714], [-1.554, 1.446, 22.674], [-1.601, 4.354, 23.021], [-4.557, 1.413, 23.023], [-3.14, 2.951, 24.902], [-0.015, 5.767, 24.914], [-0.096, 2.846, 24.878], [-3.022, 5.857, 24.917]]}}, {"contact_face": "(001)", "contact_strains_percent": [6.1, -3.0], "area_angstrom2": 52.9, "formula": "Ga70O72Zr17", "electron_barrier_eV": 0.02, "hole_barrier_eV": 4.16, "interface_energy_J_per_m2": -0.04, "rough_electron_barriers_at_the_semiconductors_upper_and_lower_faces_from_the_field_in_its_middle_eV": [0.54, -0.49], "k_mesh": [4, 4, 1], "largest_force_eV_per_angstrom": 0.115, "relaxation_settled": true, "thickest_mixed_layer_angstrom": 1.9, "contact_atoms": 41, "contact_atoms_over_3.6_angstrom_from_the_semiconductors": 22, "structure_from_the_learned_potential": {"lattice_angstrom": [[3.038, 5.808, 0.0], [-6.077, 5.808, 0.0], [1.818, 2.27, 38.411]], "species": ["Ga", "Ga", "Ga", "Ga", "Ga", "Ga", "Ga", "Zr", "Zr", "Ga", "Zr", "Zr", "O", "O", "O", "O", "O", "O", "Ga", "Ga", "Ga", "Ga", "Ga", "O", "Ga", "O", "O", "O", "O", "O", "O", "O", "O", "O", "O", "O", "Ga", "Ga", "Ga", "Ga", "Ga", "Ga", "O", "O", "O", "O", "O", "O", "Ga", "Ga", "Ga", "Ga", "Ga", "Ga", "O", "O", "O", "O", "O", "O", "O", "O", "O", "O", "O", "O", "Ga", "Ga", "Ga", "Ga", "Ga", "Ga", "O", "O", "O", "O", "O", "O", "Ga", "Ga", "Ga", "Ga", "Ga", "Ga", "O", "O", "O", "O", "O", "O", "O", "O", "O", "O", "O", "O", "Ga", "Ga", "Ga", "Ga", "Ga", "Ga", "O", "O", "O", "O", "O", "O", "Ga", "Ga", "Ga", "O", "Ga", "Ga", "O", "Ga", "O", "O", "O", "O", "O", "O", "Ga", "O", "O", "Ga", "Zr", "O", "Zr", "Zr", "O", "Zr", "Ga", "Zr", "Ga", "Ga", "Ga", "Ga", "Ga", "Ga", "Ga", "Ga", "Ga", "Zr", "Zr", "Zr", "Zr", "Ga", "Ga", "Ga", "Ga", "Ga", "Ga", "Ga", "Ga", "Zr", "Zr", "Zr", "Zr"], "cartesian_positions_angstrom": [[-2.003, 8.604, -12.849], [-5.033, 5.953, -12.805], [-1.575, 2.956, -12.582], [1.428, 5.965, -12.55], [1.161, 3.18, -12.572], [-1.41, 5.722, -12.446], [-3.541, 4.421, -11.675], [-3.168, 10.001, -10.653], [-0.259, 7.512, -10.638], [-3.23, 6.994, -10.624], [0.014, 1.562, -10.571], [-1.565, 4.73, -9.737], [-0.035, 0.019, -9.233], [-0.14, 6.068, -9.118], [-2.992, 5.896, -8.953], [-0.081, 3.004, -8.91], [-2.912, 2.97, -8.847], [-2.997, 8.871, -8.826], [1.508, 2.983, -7.848], [-1.455, 8.814, -7.809], [-1.483, 2.876, -7.615], [-3.022, 11.54, -7.156], [0.007, 5.844, -7.113], [-1.497, 4.626, -7.18], [-3.071, 5.871, -7.07], [1.486, 4.602, -7.055], [-4.611, 7.194, -6.95], [-4.533, 4.599, -6.963], [-1.49, 7.215, -6.893], [1.553, 7.086, -6.869], [-3.024, 5.967, -5.106], [0.014, 0.151, -5.099], [-0.019, 5.955, -5.102], [-3.038, 8.578, -4.931], [0.0, 2.77, -4.931], [0.0, 8.578, -4.931], [-1.519, 7.369, -4.864], [-4.557, 7.369, -4.864], [-1.519, 1.561, -4.864], [-3.038, 4.38, -4.054], [-3.038, 10.188, -4.054], [0.0, 4.38, -4.054], [-1.519, 4.423, -3.02], [-4.557, 4.423, -3.02], [1.519, 4.423, -3.02], [-1.519, 7.234, -2.931], [-4.557, 7.234, -2.931], [1.519, 7.234, -2.931], [0.0, 7.276, -1.897], [-3.038, 7.276, -1.897], [0.0, 1.469, -1.897], [-1.519, 4.288, -1.087], [-1.519, 10.096, -1.087], [1.519, 4.288, -1.087], [0.0, 3.079, -1.02], [-3.038, 3.079, -1.02], [-3.038, 8.886, -1.02], [0.0, 5.69, -0.913], [-3.038, 5.69, -0.913], [-3.038, 11.498, -0.913], [-1.519, 4.504, 0.913], [-4.557, 4.504, 0.913], [1.519, 4.504, 0.913], [-1.519, 7.116, 1.02], [-4.557, 7.116, 1.02], [1.519, 7.116, 1.02], [0.0, 5.907, 1.087], [-3.038, 5.907, 1.087], [0.0, 0.099, 1.087], [-1.519, 2.918, 1.897], [-1.519, 8.726, 1.897], [1.519, 2.918, 1.897], [0.0, 2.961, 2.931], [-3.038, 2.961, 2.931], [-3.038, 8.769, 2.931], [0.0, 5.772, 3.02], [-3.038, 5.772, 3.02], [-3.038, 11.58, 3.02], [1.519, 5.814, 4.054], [-1.519, 5.814, 4.054], [-4.557, 5.814, 4.054], [0.0, 2.826, 4.864], [0.0, 8.634, 4.864], [-3.038, 8.634, 4.864], [-4.557, 7.424, 4.931], [-1.519, 1.616, 4.931], [-1.519, 7.424, 4.931], [1.52, 4.239, 5.073], [-1.518, 4.238, 5.067], [-1.52, 10.048, 5.07], [-3.043, 3.046, 6.887], [-3.04, 8.856, 6.897], [0.006, 3.034, 6.898], [0.0, 5.66, 7.02], [-3.037, 5.658, 7.046], [-3.043, 11.463, 7.047], [-1.513, 4.447, 7.022], [-4.562, 4.452, 7.033], [1.513, 4.445, 7.049], [-0.01, 7.28, 7.864], [-3.03, 7.284, 7.876], [0.003, 1.465, 7.894], [-1.535, 1.501, 8.934], [-4.542, 7.337, 8.954], [-1.517, 7.344, 8.948], [-1.496, 4.279, 8.958], [-1.525, 10.114, 8.993], [1.501, 4.284, 9.026], [-3.017, 4.393, 9.938], [-3.038, 10.12, 10.017], [-0.024, 4.315, 10.022], [-0.009, 0.141, 10.842], [1.455, 7.038, 10.82], [-4.523, 7.076, 10.85], [-2.967, 5.955, 10.929], [-1.516, 7.235, 10.884], [-0.096, 5.909, 10.956], [0.058, 8.643, 11.001], [-3.024, 8.623, 11.158], [-0.018, 2.813, 11.158], [1.409, 6.977, 12.802], [-4.59, 7.166, 12.807], [-2.951, 3.355, 12.891], [-4.451, 4.537, 12.939], [-1.306, 7.678, 12.955], [-2.859, 9.005, 13.188], [-0.137, 2.552, 13.24], [0.118, 4.409, 14.221], [-0.124, 6.524, 14.219], [-4.136, 5.928, 14.361], [-2.134, 5.81, 14.619], [-1.74, 3.921, 15.569], [-0.568, 1.152, 15.608], [1.781, 3.983, 15.665], [-1.519, 9.234, 15.852], [0.078, 7.886, 17.39], [-2.834, 11.242, 17.513], [-3.126, 7.985, 17.552], [-0.101, 5.244, 17.574], [0.139, 2.526, 17.662], [-3.032, 5.358, 17.658], [-1.488, 9.608, 19.47], [1.586, 6.72, 19.603], [-1.304, 6.845, 19.654], [1.718, 3.967, 19.584], [-1.674, 3.672, 19.611], [-4.642, 6.592, 19.728], [0.033, 8.204, 21.69], [-2.982, 11.009, 21.636], [-0.034, 5.176, 21.671], [-3.066, 8.097, 21.677], [-2.874, 5.33, 21.705], [0.086, 2.48, 21.67], [-1.499, 9.587, 23.626], [1.558, 6.719, 23.67], [-1.293, 6.842, 23.765], [1.722, 3.978, 23.682], [-1.597, 3.658, 23.792], [-4.731, 6.577, 23.653]]}, "structure_relaxed_in_r2scan": {"lattice_angstrom": [[3.038, 5.808, 0.0], [-6.077, 5.808, 0.0], [1.787, 2.257, 38.413]], "species": ["Ga", "Ga", "Ga", "Ga", "Ga", "Ga", "Ga", "Zr", "Zr", "Ga", "Zr", "Zr", "O", "O", "O", "O", "O", "O", "Ga", "Ga", "Ga", "Ga", "Ga", "O", "Ga", "O", "O", "O", "O", "O", "O", "O", "O", "O", "O", "O", "Ga", "Ga", "Ga", "Ga", "Ga", "Ga", "O", "O", "O", "O", "O", "O", "Ga", "Ga", "Ga", "Ga", "Ga", "Ga", "O", "O", "O", "O", "O", "O", "O", "O", "O", "O", "O", "O", "Ga", "Ga", "Ga", "Ga", "Ga", "Ga", "O", "O", "O", "O", "O", "O", "Ga", "Ga", "Ga", "Ga", "Ga", "Ga", "O", "O", "O", "O", "O", "O", "O", "O", "O", "O", "O", "O", "Ga", "Ga", "Ga", "Ga", "Ga", "Ga", "O", "O", "O", "O", "O", "O", "Ga", "Ga", "Ga", "O", "Ga", "Ga", "O", "Ga", "O", "O", "O", "O", "O", "O", "Ga", "O", "O", "Ga", "Zr", "O", "Zr", "Zr", "O", "Zr", "Ga", "Zr", "Ga", "Ga", "Ga", "Ga", "Ga", "Ga", "Ga", "Ga", "Ga", "Zr", "Zr", "Zr", "Zr", "Ga", "Ga", "Ga", "Ga", "Ga", "Ga", "Ga", "Ga", "Zr", "Zr", "Zr", "Zr"], "cartesian_positions_angstrom": [[-1.966, 8.586, -12.767], [-5.023, 5.906, -12.815], [-1.573, 3.018, -12.612], [1.438, 5.959, -12.579], [1.153, 3.21, -12.516], [-1.42, 5.744, -12.464], [-3.514, 4.438, -11.596], [-3.157, 10.021, -10.644], [-0.149, 7.45, -10.653], [-3.269, 7.007, -10.711], [-0.008, 1.54, -10.55], [-1.556, 4.726, -9.735], [-0.055, 0.044, -9.134], [-0.107, 6.054, -9.08], [-2.963, 5.954, -8.958], [-0.106, 2.976, -8.858], [-2.941, 2.978, -8.822], [-3.022, 8.878, -8.796], [1.493, 2.98, -7.834], [-1.482, 8.814, -7.806], [-1.519, 2.868, -7.615], [-3.029, 11.533, -7.187], [0.005, 5.831, -7.122], [-1.51, 4.617, -7.141], [-3.076, 5.87, -7.087], [1.477, 4.588, -6.995], [-4.6, 7.198, -6.894], [-4.535, 4.599, -6.934], [-1.49, 7.219, -6.856], [1.536, 7.092, -6.823], [-3.024, 5.97, -5.071], [0.01, 0.16, -5.051], [-0.025, 5.962, -5.06], [-3.038, 8.578, -4.931], [0.0, 2.77, -4.931], [0.0, 8.578, -4.931], [-1.519, 7.369, -4.864], [-4.557, 7.369, -4.864], [-1.519, 1.561, -4.864], [-3.038, 4.38, -4.054], [-3.038, 10.188, -4.054], [0.0, 4.38, -4.054], [-1.519, 4.423, -3.02], [-4.557, 4.423, -3.02], [1.519, 4.423, -3.02], [-1.519, 7.234, -2.931], [-4.557, 7.234, -2.931], [1.519, 7.234, -2.931], [0.0, 7.276, -1.897], [-3.038, 7.276, -1.897], [0.0, 1.469, -1.897], [-1.519, 4.288, -1.087], [-1.519, 10.096, -1.087], [1.519, 4.288, -1.087], [0.0, 3.079, -1.02], [-3.038, 3.079, -1.02], [-3.038, 8.886, -1.02], [0.0, 5.69, -0.913], [-3.038, 5.69, -0.913], [-3.038, 11.498, -0.913], [-1.519, 4.504, 0.913], [-4.557, 4.504, 0.913], [1.519, 4.504, 0.913], [-1.519, 7.116, 1.02], [-4.557, 7.116, 1.02], [1.519, 7.116, 1.02], [0.0, 5.907, 1.087], [-3.038, 5.907, 1.087], [0.0, 0.099, 1.087], [-1.519, 2.918, 1.897], [-1.519, 8.726, 1.897], [1.519, 2.918, 1.897], [0.0, 2.961, 2.931], [-3.038, 2.961, 2.931], [-3.038, 8.769, 2.931], [0.0, 5.772, 3.02], [-3.038, 5.772, 3.02], [-3.038, 11.58, 3.02], [1.519, 5.814, 4.054], [-1.519, 5.814, 4.054], [-4.557, 5.814, 4.054], [0.0, 2.826, 4.864], [0.0, 8.634, 4.864], [-3.038, 8.634, 4.864], [-4.557, 7.424, 4.931], [-1.519, 1.616, 4.931], [-1.519, 7.424, 4.931], [1.519, 4.229, 5.035], [-1.519, 4.228, 5.03], [-1.52, 10.038, 5.032], [-3.043, 3.044, 6.852], [-3.042, 8.85, 6.862], [0.006, 3.031, 6.862], [0.002, 5.662, 6.964], [-3.037, 5.661, 6.985], [-3.043, 11.465, 6.986], [-1.512, 4.448, 7.021], [-4.561, 4.45, 7.032], [1.514, 4.444, 7.052], [-0.014, 7.27, 7.856], [-3.033, 7.273, 7.873], [0.006, 1.454, 7.883], [-1.533, 1.492, 8.886], [-4.546, 7.325, 8.918], [-1.519, 7.343, 8.908], [-1.5, 4.282, 8.927], [-1.523, 10.12, 8.957], [1.502, 4.276, 8.989], [-3.019, 4.392, 9.934], [-3.035, 10.112, 10.007], [-0.025, 4.286, 10.017], [-0.015, 0.148, 10.773], [1.465, 7.06, 10.806], [-4.535, 7.111, 10.862], [-2.97, 5.978, 10.857], [-1.512, 7.243, 10.89], [-0.087, 5.916, 10.868], [0.058, 8.622, 10.94], [-3.027, 8.612, 11.111], [-0.026, 2.769, 11.11], [1.371, 6.949, 12.767], [-4.597, 7.162, 12.787], [-2.93, 3.331, 12.875], [-4.427, 4.528, 12.823], [-1.29, 7.669, 12.925], [-2.807, 9.016, 13.222], [-0.174, 2.472, 13.301], [0.118, 4.354, 14.186], [-0.098, 6.441, 14.207], [-4.085, 5.866, 14.299], [-2.089, 5.821, 14.62], [-1.713, 3.901, 15.598], [-0.596, 1.104, 15.627], [1.778, 4.035, 15.642], [-1.503, 9.401, 15.913], [0.043, 7.942, 17.427], [-2.892, 11.272, 17.56], [-3.082, 8.046, 17.552], [-0.124, 5.296, 17.544], [0.153, 2.477, 17.665], [-3.049, 5.35, 17.672], [-1.483, 9.612, 19.471], [1.568, 6.736, 19.697], [-1.311, 6.856, 19.669], [1.683, 3.996, 19.576], [-1.638, 3.669, 19.625], [-4.644, 6.602, 19.723], [0.012, 8.254, 21.71], [-2.981, 11.017, 21.648], [-0.028, 5.187, 21.683], [-3.108, 8.105, 21.69], [-2.859, 5.35, 21.724], [0.103, 2.488, 21.698], [-1.493, 9.592, 23.704], [1.556, 6.761, 23.651], [-1.31, 6.875, 23.778], [1.721, 4.028, 23.725], [-1.584, 3.68, 23.834], [-4.716, 6.542, 23.706]]}}], "notes_on_the_results": {"notes": ["in cells 1 and 2 one or more of the contact's atoms have at least four O neighbours, as in their oxide, which the mixed layer's thickness can miss; the barrier is that of this reacted interface", "at electron barriers under 0.31 eV the Fermi level is inside r²SCAN's own conduction band, whose electrons may hold the barrier up", "in all of its cells the two crystals have mixed, so the interface isn't abrupt: the barrier there is that of the mixed layer found, and not of the contact's own crystal and face, and the interface energy includes the heat of that reaction, as far as this thin cell and short search let it go", "the search could add or remove atoms at the chemical potentials given, as if from a reservoir, and the interface energy includes what that gained; had the two crystals been their only source, with pure elements left over, the same cells would give 0.57 J/m², or less if those elements reacted in turn", "the valence edge is the highest level on the k-mesh, without spin–orbit coupling, so the gap and the hole barrier may be a little over this method's converged values"]}, "run_times": ["structure search with the learned potential PET-MAD, 2 runs (114 to 159 atoms): 480 to 650 s each on 16 vCPUs (AMD EPYC).", "r²SCAN relaxation, 2 runs (114 to 159 atoms): 141 to 186 s each on 16 vCPUs (AMD EPYC).", "r²SCAN single point (114 atoms): 290 s on 16 vCPUs (AMD EPYC).", "r²SCAN single point (159 atoms): 157 s on 16 vCPUs (AMD EPYC)."]}